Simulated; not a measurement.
{"material": "Hf0.5Zr0.5O2 with N on 3.12% of the anion sites and compensating vacancies on 1.56% of the O sites, as a (111) film at +2% biaxial strain", "wanted": "its permittivity, stiffness and piezoelectric constants", "series": ["Hf0.5Zr0.5O2 with 2 N on anion sites and 1 anion vacancy, in a cell of 32 formula units, as a (111) film: the strain changes", "Fluorite oxides with 2 N on anion sites and 1 anion vacancy, in a cell of 32 formula units, as a (111) film at +2% strain: the host changes"], "method": "Plane-wave PAW DFT in our DFT code, at 0 K, in a neutral periodic cell of 32 formula units, Hf16Zr16O61N2, with a smooth cutoff centred at 570 eV (510 in HSE06). Structures were searched with the learned potential PET-MAD, and relaxed on the forces of r²SCAN+rVV10. The cations are in one fixed quasi-random arrangement. Vacancies and guest anions are on the lowest sites that a search of each stress-free phase found. The search for the tetragonal phase leans against forms in which Hf and Zr lose their eighth bond, so such a form can lie lower. The film is a bulk cell with no surfaces, whose plane is held at this strain from the same composition's stress-free polar phase (positive is tensile). It can stretch and shear out of that plane. The other phases are clamped to that plane, each in the lowest of the orientations that fit it best. One that wasn't found may last in an orientation that fits less well. Values in r²SCAN, PBEsol and LDA are each relaxed again in that functional, on its own lattice. Gaps are between the last filled and the first empty level on four k-points that include Γ, after a search for lower electronic states, and HSE06's are on the r²SCAN+rVV10 structures. Optical permittivities and Born charges are by perturbation theory, on k-points that our DFT code refines. The ions' harmonic response, the stiffness and the Berry phases are by finite differences on the k-point (¼, ¼, ¼).", "definitions": "Permittivities are relative and at fixed strain, stiffnesses are at fixed field, and piezoelectric constants are the proper ones. All are those of one domain, with no part from moving walls, hopping defects or a change of phase. Axes 1, 2 and 3 are x, y and z, which lie along or near each cell's a, b and c. In the polar phase a is the long axis, and c points along the polarisation as counted from the fluorite structure. The tetragonal phase has a cell like the fluorite's, and its fourfold axis is that of its largest shift, which is usually a. d33f is along the normal of the film, with the plane across it clamped. A mean is a third of the trace. Stiffnesses are the slopes of the stress in the strained state, and C13 is that of σ3. The effective polar frequency is that at which one vibration with all the Born charges' strength would give the ions' part of the permittivity. The shifts are means along axis 3, for a field or a strain along it, and linearity is tested only there. Coordinations are Hoppe's effective ones.", "known_errors": ["Mean errors of r²SCAN+rVV10 against measurements at room temperature, with marks that were set beforehand: monoclinic and polar fluorites' static permittivity, 17% on 4 values (mark 25%); bulk yttria-stabilised zirconia's static permittivity, 21% on 4 values (mark 20%) and 44% on 1 change with doping, which misses; doped tetragonal and cubic films' static permittivity, 41% on 6 values (mark 25%), which misses; yttria-stabilised zirconia's optical permittivity, 9% on 1 value (mark 10%).", "For HfO2 and its alloys alone, the sizes were off by these amounts: static permittivity −31 to +145% (8 values).", "For ZrO2 and its alloys alone, the sizes were off by these amounts: static permittivity −11 to +27% (6 values); optical permittivity +9% (1 value).", "Laboratories differ by up to about half on these permittivities. Stiffnesses, piezoelectric constants, strained films and uncompensated vacancies weren't checked against measurements.", "Against denser k-meshes, in one or two doped cells, the semilocal permittivities, stiffnesses and e33 moved by 0.2% at most, and the shears' e by under 2%, but the one k-point splits tetragonal HfO2's two equal principal values by up to 6%.", "In 16 polar cells VASP, along our DFT code's patterns of shifts, differed on average by 2.9% in the ions' part of ε33, 3.7% in e33 and 0.6% in C33.", "In 3 doped hafnias, the standard deviation between two or three quasi-random arrangements was 0 to 2% in the monoclinic phase's mean static permittivity, 1 to 5% in the polar one's, 18 to 39% in the tetragonal one's and 7 to 43% in e33.", "In 5 doped zirconias, the standard deviation between two or three quasi-random arrangements was 0 to 1% in the monoclinic phase's mean static permittivity, 1 to 10% in the polar one's, 2 to 7% in the tetragonal one's and 3 to 32% in e33."], "doubts": ["Some of these results are doubtful; see the notes after them."], "phases": {"polar orthorhombic (Pca2₁)": {"mean_static_permittivity": {"r²SCAN+rVV10": 25.3, "r²SCAN": 26.4, "PBEsol": 26.8, "LDA": 24.9}, "static_permittivity_normal_to_the_film": {"r²SCAN+rVV10": 23.5, "r²SCAN": 24.3, "PBEsol": 24.8, "LDA": 23.4}, "static_permittivity_11_22_33": {"r²SCAN+rVV10": [21.6, 26.5, 27.8], "r²SCAN": [22.0, 27.8, 29.3], "PBEsol": [23.0, 28.5, 28.9], "LDA": [21.7, 26.5, 26.6]}, "mean_optical_permittivity": {"r²SCAN+rVV10": 4.96, "r²SCAN": 4.93, "PBEsol": 5.4, "LDA": 5.41}, "e33_C_per_m2": {"r²SCAN+rVV10": -1.18, "r²SCAN": -1.22, "PBEsol": -1.14, "LDA": -1.16}, "e31_C_per_m2": {"r²SCAN+rVV10": -2.21, "r²SCAN": -2.77, "PBEsol": -2.14, "LDA": -1.53}, "e32_C_per_m2": {"r²SCAN+rVV10": -1.7, "r²SCAN": -1.84, "PBEsol": -1.65, "LDA": -1.47}, "e15_C_per_m2": {"r²SCAN+rVV10": -0.37, "r²SCAN": -0.49, "PBEsol": -0.38, "LDA": -0.24}, "e24_C_per_m2": {"r²SCAN+rVV10": 0.63, "r²SCAN": 0.61, "PBEsol": 0.67, "LDA": 0.71}, "d33f_pm_per_V": {"r²SCAN+rVV10": -0.55, "r²SCAN": -0.78, "PBEsol": -0.42, "LDA": 0.0}, "C11_C22_C33_GPa": {"r²SCAN+rVV10": [317, 377, 384], "r²SCAN": [280, 370, 380], "PBEsol": [308, 361, 369], "LDA": [355, 383, 387]}, "C23_C13_C12_GPa": {"r²SCAN+rVV10": [118, 86, 112], "r²SCAN": [113, 72, 95], "PBEsol": [115, 87, 111], "LDA": [126, 107, 134]}, "C44_C55_C66_GPa": {"r²SCAN+rVV10": [81, 69, 106], "r²SCAN": [79, 60, 100], "PBEsol": [76, 65, 101], "LDA": [80, 75, 111]}, "gap_eV": {"r²SCAN+rVV10": 3.67, "r²SCAN": 3.72, "PBEsol": 3.3, "LDA": 3.27, "HSE06": 4.63}, "lattice_constants_A": {"r²SCAN+rVV10": [5.302, 5.085, 5.11], "r²SCAN": [5.319, 5.096, 5.123], "PBEsol": [5.293, 5.078, 5.101], "LDA": [5.246, 5.041, 5.06]}, "what_explains_them_in_r²SCAN+rVV10": {"angles_deg": [91.5, 91.4, 91.2], "volume_per_cation_site_A3": 34.41, "density_g_per_cm3": 8.021, "by_element": {"Hf": {"coordination": 6.6, "bond_A": 2.145, "bader_charge_e": 2.72, "mean_born_charge_e": 5.21, "shift_against_O_pm_per_MV_per_cm": 0.92, "shift_against_O_pm_per_percent_of_strain": -0.92}, "Zr": {"coordination": 6.5, "bond_A": 2.152, "bader_charge_e": 2.67, "mean_born_charge_e": 5.26, "shift_against_O_pm_per_MV_per_cm": 1.01, "shift_against_O_pm_per_percent_of_strain": -0.97}, "O": {"coordination": 3.4, "bond_A": 2.149, "bader_charge_e": -1.36, "mean_born_charge_e": -2.65}, "N": {"coordination": 3.8, "bond_A": 2.138, "bader_charge_e": -1.71, "mean_born_charge_e": -3.1, "shift_against_O_pm_per_MV_per_cm": 0.43, "shift_against_O_pm_per_percent_of_strain": -0.65}}, "mean_stress_in_the_plane_GPa": 6.9, "anions'_mean_polar_shift_A": 0.255, "vacancies'_and_guest_anions'_sites": [{"what": "N", "bonded_sites": ["Hf", "Zr", "Zr", "Zr"], "nearest_vacancy_A": 4.3}, {"what": "N", "bonded_sites": ["Hf", "Hf", "Hf", "Zr"], "nearest_vacancy_A": 2.5}, {"what": "anion vacancy", "bonded_sites": ["Hf", "Zr", "Zr"]}], "effective_polar_frequency_per_cm": 287, "ions'_part_of_the_permittivity_33": {"linear": 22.9, "between fields of ±1 MV/cm": 22.9}, "with_the_ions_clamped": {"e33_C_per_m2": 0.59, "C33_GPa": 422}, "ions'_part_of_e33_C_per_m2": {"linear": -1.77, "between strains of ±0.5%": -1.77}}}, "tetragonal (P4₂/nmc)": {"orientation": "It has its fourfold axis at about 55° to the film's normal.", "mean_static_permittivity": {"r²SCAN+rVV10": 31.2, "r²SCAN": 31.3, "PBEsol": 31.6, "LDA": 37.4}, "static_permittivity_normal_to_the_film": {"r²SCAN+rVV10": 26.8, "r²SCAN": 26.5, "PBEsol": 27.0, "LDA": 35.9}, "static_permittivity's_principal_values": {"r²SCAN+rVV10": [20.2, 32.5, 41.0], "r²SCAN": [20.5, 31.4, 42.0], "PBEsol": [21.6, 32.2, 41.0], "LDA": [21.4, 39.4, 51.5]}, "mean_optical_permittivity": {"r²SCAN+rVV10": 4.97, "r²SCAN": 4.94, "PBEsol": 5.41, "LDA": 5.43}, "gap_eV": {"r²SCAN+rVV10": 4.15, "r²SCAN": 4.16, "PBEsol": 3.67, "LDA": 3.66, "HSE06": 5.2}, "lattice_constants_A": {"r²SCAN+rVV10": [5.201, 5.116, 5.103], "r²SCAN": [5.219, 5.127, 5.114], "PBEsol": [5.186, 5.111, 5.095], "LDA": [5.136, 5.073, 5.057]}, "share_of_Hf_and_Zr_with_eight_bonds_of_those_that_vacancies_allow": {"r²SCAN+rVV10": 0.36, "r²SCAN": 0.29, "PBEsol": 0.29, "LDA": 0.43}, "what_explains_them_in_r²SCAN+rVV10": {"angles_deg": [91.2, 92.6, 92.0], "volume_per_cation_site_A3": 33.88, "density_g_per_cm3": 8.147, "by_element": {"Hf": {"coordination": 6.5, "bond_A": 2.134, "bader_charge_e": 2.72, "mean_born_charge_e": 5.23, "shift_against_O_pm_per_MV_per_cm": 1.5}, "Zr": {"coordination": 6.4, "bond_A": 2.151, "bader_charge_e": 2.68, "mean_born_charge_e": 5.3, "shift_against_O_pm_per_MV_per_cm": 2.89}, "O": {"coordination": 3.3, "bond_A": 2.144, "bader_charge_e": -1.36, "mean_born_charge_e": -2.65}, "N": {"coordination": 3.9, "bond_A": 2.174, "bader_charge_e": -1.77, "mean_born_charge_e": -3.26, "shift_against_O_pm_per_MV_per_cm": 2.14}}, "mean_stress_in_the_plane_GPa": 3.2, "anions'_mean_tetragonal_shift_along_a_b_c_A": [0.28, 0.0, 0.01], "vacancies'_and_guest_anions'_sites": [{"what": "N", "bonded_sites": ["Hf", "Hf", "Zr", "Zr"], "nearest_vacancy_A": 2.6}, {"what": "anion vacancy", "bonded_sites": ["Hf", "Hf", "Hf", "Zr"]}, {"what": "N", "bonded_sites": ["Hf", "Hf", "Zr", "Zr"], "nearest_vacancy_A": 2.6}], "effective_polar_frequency_per_cm": 255, "ions'_part_of_the_permittivity_33": {"linear": 32.7, "between fields of ±1 MV/cm": 52.0}}}, "monoclinic (P2₁/c)": {"orientation": "It has its long axis (when stress-free) at about 55° to the film's normal, its twofold axis at about 55° to the film's normal and the normal within its obtuse angle.", "mean_static_permittivity": {"r²SCAN+rVV10": 19.7, "r²SCAN": 20.0, "PBEsol": 20.6, "LDA": 19.5}, "static_permittivity_normal_to_the_film": {"r²SCAN+rVV10": 20.5, "r²SCAN": 20.9, "PBEsol": 21.3, "LDA": 20.2}, "static_permittivity's_principal_values": {"r²SCAN+rVV10": [17.0, 20.7, 21.3], "r²SCAN": [16.9, 21.2, 21.9], "PBEsol": [17.4, 21.8, 22.5], "LDA": [16.8, 20.6, 21.2]}, "mean_optical_permittivity": {"r²SCAN+rVV10": 4.94, "r²SCAN": 4.91, "PBEsol": 5.37, "LDA": 5.38}, "gap_eV": {"r²SCAN+rVV10": 3.72, "r²SCAN": 3.82, "PBEsol": 3.33, "LDA": 3.26, "HSE06": 4.7}, "lattice_constants_A": {"r²SCAN+rVV10": [5.124, 5.322, 4.964], "r²SCAN": [5.143, 5.332, 4.977], "PBEsol": [5.115, 5.318, 4.954], "LDA": [5.067, 5.282, 4.915]}, "what_explains_them_in_r²SCAN+rVV10": {"angles_deg": [90.4, 95.2, 90.5], "volume_per_cation_site_A3": 33.7, "density_g_per_cm3": 8.191, "by_element": {"Hf": {"coordination": 6.6, "bond_A": 2.123, "bader_charge_e": 2.7, "mean_born_charge_e": 5.14, "shift_against_O_pm_per_MV_per_cm": 0.54}, "Zr": {"coordination": 6.6, "bond_A": 2.14, "bader_charge_e": 2.67, "mean_born_charge_e": 5.25, "shift_against_O_pm_per_MV_per_cm": 0.59}, "O": {"coordination": 3.4, "bond_A": 2.129, "bader_charge_e": -1.35, "mean_born_charge_e": -2.62}, "N": {"coordination": 3.8, "bond_A": 2.118, "bader_charge_e": -1.71, "mean_born_charge_e": -3.11, "shift_against_O_pm_per_MV_per_cm": 0.15}}, "mean_stress_in_the_plane_GPa": -2.3, "vacancies'_and_guest_anions'_sites": [{"what": "N", "bonded_sites": ["Hf", "Hf", "Hf", "Zr"], "nearest_vacancy_A": 2.5}, {"what": "anion vacancy", "bonded_sites": ["Hf", "Hf", "Zr"]}, {"what": "N", "bonded_sites": ["Hf", "Hf", "Zr", "Zr"], "nearest_vacancy_A": 3.9}], "effective_polar_frequency_per_cm": 342, "ions'_part_of_the_permittivity_33": {"linear": 15.5, "between fields of ±1 MV/cm": 15.5}}}}, "changes": {"from": "Hf0.5Zr0.5O2 with N on 3.12% of the anion sites and compensating vacancies on 1.56% of the O sites, as a (111) film at 0% biaxial strain", "the polar phase's static permittivity normal to the film": {"r²SCAN+rVV10": 0.8, "r²SCAN": 0.9, "PBEsol": 0.8, "LDA": 0.7, "methods_agree_on_the_sign": "yes"}, "the polar phase's e33, in C/m²": {"r²SCAN+rVV10": -0.01, "r²SCAN": -0.18, "PBEsol": -0.02, "LDA": 0.11, "methods_agree_on_the_sign": "no"}, "the polar phase's d33 with its plane clamped, in pm/V": {"r²SCAN+rVV10": 1.08, "r²SCAN": 1.04, "PBEsol": 1.14, "LDA": 1.26, "methods_agree_on_the_sign": "yes"}, "the tetragonal phase's static permittivity normal to the film, with its fourfold axis at about 55° to the film's normal": {"r²SCAN+rVV10": -37.8, "r²SCAN": -16.9, "PBEsol": -48.0, "LDA": -7.0, "methods_agree_on_the_sign": "yes", "note": "In at least one method the other case's tetragonal cell is far from its pure phase."}}, "r²SCAN+rVV10_structure_of_the_polar_phase": {"cell_A": [[10.603, -0.117, -0.148], [-0.102, 10.168, -0.148], [-0.102, -0.117, 10.219]], "fractional_positions": {"Hf": "0.9811 0.9896 0.9998; 0.9842 0.9895 0.5010; 0.0111 0.7541 0.2471; 0.9845 0.4887 0.5007; 0.0155 0.2586 0.7487; 0.7364 0.7565 0.5002; 0.7318 0.2573 0.5003; 0.5186 0.7541 0.7527; 0.5125 0.7665 0.2531; 0.4856 0.4926 0.9990; 0.4838 0.4918 0.4996; 0.5133 0.2569 0.7473; 0.2518 0.9848 0.2445; 0.2341 0.7546 0.9983; 0.2391 0.7626 0.4938; 0.2361 0.2587 0.0026", "Zr": "0.0158 0.7548 0.7444; 0.9847 0.4901 0.0002; 0.0158 0.2580 0.2482; 0.7677 0.9956 0.7523; 0.7664 0.9947 0.2545; 0.7328 0.7578 0.0047; 0.7654 0.4924 0.7497; 0.7648 0.4946 0.2530; 0.7346 0.2605 0.9999; 0.4830 0.9885 0.0017; 0.4880 0.9774 0.5172; 0.5266 0.2787 0.2323; 0.2635 0.9935 0.7523; 0.2672 0.4938 0.7488; 0.2676 0.4954 0.2504; 0.2369 0.2566 0.5028", "O": "0.8604 0.8604 0.8762; 0.8874 0.8592 0.6246; 0.8633 0.8566 0.3754; 0.8846 0.8599 0.1271; 0.9344 0.5931 0.8229; 0.8216 0.5924 0.5717; 0.9373 0.5917 0.3267; 0.8210 0.5964 0.0749; 0.8625 0.3591 0.8729; 0.8862 0.3562 0.6248; 0.8627 0.3546 0.3751; 0.8897 0.3591 0.1252; 0.9331 0.0968 0.8279; 0.8182 0.0918 0.5711; 0.9337 0.0949 0.3283; 0.8218 0.0948 0.0772; 0.6118 0.8920 0.8789; 0.6376 0.8873 0.6310; 0.6190 0.8940 0.3833; 0.6319 0.8960 0.1312; 0.6831 0.6575 0.8241; 0.5722 0.6565 0.5753; 0.6820 0.6625 0.3220; 0.5649 0.6643 0.0712; 0.6111 0.3933 0.8707; 0.6356 0.3906 0.6236; 0.6193 0.3990 0.3792; 0.6798 0.1587 0.8183; 0.5670 0.1582 0.5705; 0.6658 0.1537 0.3251; 0.5736 0.1548 0.0718; 0.3595 0.8588 0.8758; 0.3862 0.8509 0.6317; 0.3799 0.8556 0.1220; 0.4339 0.5931 0.8226; 0.3190 0.5930 0.5667; 0.4343 0.5970 0.3252; 0.3170 0.5922 0.0698; 0.3622 0.3567 0.8727; 0.3876 0.3614 0.6242; 0.3686 0.3545 0.3716; 0.3829 0.3636 0.1201; 0.4317 0.0941 0.8287; 0.3246 0.0959 0.5789; 0.3286 0.1016 0.0954; 0.1106 0.8923 0.8730; 0.1383 0.8937 0.6192; 0.1076 0.8912 0.3714; 0.1300 0.8890 0.1198; 0.1830 0.6573 0.8211; 0.0729 0.6574 0.5691; 0.1851 0.6634 0.3167; 0.0694 0.6569 0.0729; 0.1139 0.3904 0.8769; 0.1342 0.3923 0.6256; 0.1153 0.3923 0.3761; 0.1373 0.3906 0.1253; 0.1817 0.1567 0.8278; 0.0714 0.1554 0.5776; 0.1910 0.1539 0.3281; 0.0758 0.1524 0.0771", "N": "0.6341 0.3974 0.1230; 0.3691 0.8860 0.3730"}}, "notes_on_the_results": {"doubts": ["In every method the tetragonal cell has distorted with the cell's own period, and only 29 to 43% of the Hf and Zr that could have eight bonds keep them. That can halve its permittivity.", "The tetragonal phase's ions don't respond linearly to fields of ±1 MV/cm in r²SCAN+rVV10, so its linear values may hold only for much smaller ones."]}, "run_times": ["one phase's search with PET-MAD, and its r²SCAN+rVV10 relaxations in our DFT code, 6 runs (95 atoms): 848 to 4,438 s each on 8 vCPUs (AMD EPYC).", "one phase's r²SCAN+rVV10 relaxations in our DFT code as a clamped film, with starts and steps from PET-MAD, 3 runs (95 atoms): 201 to 464 s each on 8 vCPUs (AMD EPYC, Intel Xeon).", "r²SCAN+rVV10 relaxations and responses to fields and strains, for 3 phases, in our DFT code (95 atoms): 4,927 s on 16 vCPUs (AMD EPYC 9755).", "the phases relaxed again in r²SCAN, in our DFT code, with steps from PET-MAD (95 atoms): 312 s on 8 vCPUs (Intel Xeon).", "r²SCAN relaxations and responses to fields and strains, for 3 phases, in our DFT code (95 atoms): 2,264 s on 16 vCPUs (Intel Xeon).", "the phases relaxed again in PBEsol, in our DFT code, with steps from PET-MAD (95 atoms): 269 s on 8 vCPUs (Intel Xeon).", "PBEsol relaxations and responses to fields and strains, for 3 phases, in our DFT code (95 atoms): 1,269 s on 16 vCPUs (AMD EPYC).", "the phases relaxed again in LDA, in our DFT code, with steps from PET-MAD (95 atoms): 185 s on 8 vCPUs (AMD EPYC).", "LDA relaxations and responses to fields and strains, for 3 phases, in our DFT code (95 atoms): 1,641 s on 16 vCPUs (AMD EPYC).", "HSE06 single points in our DFT code, with a search for lower electronic states (95 atoms): 29 s on one H100."]}